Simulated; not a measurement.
{"material": "amorphous Si₇₈C₂₂ at 2.225 g/cm³", "family": "covalent amorphous films", "design": {"base": "Si", "second": "C", "second_percent": 22, "third": null, "third_percent": 0, "fourth": null, "fourth_percent": 0, "packing": 92}, "nominal_atomic_percent": {"C": 22.0, "Si": 78.0}, "method": "One cell of this glass, which learned potentials quenched from the melt and DFT then relaxed. One cell's values scatter about the glass's. Springs hindered gas molecules from forming while it was hot, and where there is Si they also hinder any O from bonding to C or H. The density is an input. So fast a quench leaves far more dangling bonds than a real film has, and the composition may really crystallise or unmix. VASP then calculated the cells in r²SCAN+rVV10 at one k-point, without spin. A cell counts as relaxed if no force is over 0.15 eV/Å. A learned potential proposes how the ions follow a strain or a field, and directions in which it slides are pinned. That can leave one cell's modulus a fifth too high. The moduli are Voigt's averages, an upper bound. Neighbours are counted within 0.4 Å of the sum of their covalent radii but not across four-membered rings, and their means are over the atoms other than hydrogen. The mean bond length averages each kind of bond's median, and leaves out bonds to hydrogen. The formation energy is from the elements' crystals and molecules, whose runs had their own cutoff and k-meshes, with no correction. The electrons' responses are plain r²SCAN's. The spectrum is of independent electrons on a finer mesh, with the empty bands raised by HSE06's shift. The index is at 633 nm, from ε∞ in a finite field, with that spectrum's dispersion. A defect's absorption can pull a cell's index below √ε∞.", "check_against_measurements": {"summary": "Against measurements on deposited films, at their measured densities, this method's mean error, and its root-mean-square error in a change, were: Young's modulus 15% high and 31% (9 cases, and 4 with no value); index 31% high and 76% (10 cases, and 7 with no value); dielectric constant κ 4% low and 23% (13 cases, and 1 with no value). Over amorphous materials of all sorts, they were 1% high and 2% for 50 bond lengths, and 1% high and 13% for 53 coordination numbers. The index did no better than predicting no change. No formation energy or thermal conductivity was compared.", "properties": {"Young's modulus": {"bar": "missed, with an error in a change of 31%, against a bar of 22% and 143% for predicting no change", "least_change_taken_as_resolved": "37%"}, "dielectric constant κ": {"bar": "missed, with an error in a change of 23%, against a bar of 15% and 40% for predicting no change", "least_change_taken_as_resolved": "27%"}, "mean bond length": {"bar": "missed, with an error in a change of 2.7% among films, against a bar of 2% and 22% for predicting no change", "least_change_taken_as_resolved": "4%"}, "mean coordination number": {"bar": "missed, with an error in a change of 13% (15% among films), against a bar of 10% and 69% for predicting no change", "least_change_taken_as_resolved": "17%"}}, "failed": {"refractive index": "an error in a change of 76%, against a bar of 3.5% and 18% for predicting no change"}}, "atoms_in_the_cell": {"C": 22, "Si": 78}, "density_g_per_cm3": 2.225, "youngs_modulus_gpa": 114.579, "mean_coordination": 3.9, "mean_bond_length_angstrom": 2.187, "formation_energy_ev_per_atom": 0.303, "pressure_gpa": -4.996, "bulk_modulus_gpa": 56.441, "shear_modulus_gpa": 49.317, "failures": [], "structure_from_the_learned_potential": {"cubic_cell_side_angstrom": 12.236, "positions_angstrom": {"C": [[5.677, 5.69, 4.648], [7.212, 10.508, 9.034], [4.397, 10.748, 5.216], [7.813, 7.832, 4.019], [4.126, 10.747, 8.325], [3.481, 5.416, 9.656], [4.828, 8.509, 3.783], [6.264, 0.511, 10.274], [3.244, 1.294, 6.764], [6.164, 5.468, 7.785], [7.954, 3.065, 8.657], [6.598, 0.492, 7.516], [8.042, 8.085, 7.31], [6.026, 2.931, 5.906], [8.405, 5.26, 6.213], [5.001, 2.907, 8.845], [8.657, 5.928, 9.387], [6.317, 4.707, 10.946], [4.265, 7.86, 6.618], [3.604, 4.534, 6.676], [8.689, 5.008, 3.314], [8.338, 10.612, 5.955]], "Si": [[10.151, 0.047, 8.486], [2.458, 8.059, 5.907], [4.496, 8.723, 8.321], [5.257, 9.044, 5.516], [5.186, 12.117, 4.135], [11.529, 3.405, 12.08], [1.373, 7.02, 7.783], [0.712, 7.063, 0.382], [11.326, 3.521, 9.775], [2.386, 11.058, 2.424], [3.084, 0.867, 3.313], [1.928, 10.599, 11.283], [0.525, 5.835, 2.45], [2.16, 1.825, 5.226], [6.902, 8.739, 8.702], [3.499, 11.566, 6.639], [10.907, 7.281, 11.382], [9.179, 11.71, 2.773], [9.756, 2.391, 8.435], [9.906, 8.534, 7.608], [7.206, 3.992, 7.02], [2.282, 6.187, 4.053], [6.557, 1.815, 8.897], [7.518, 11.353, 10.693], [3.3, 12.046, 0.335], [11.153, 3.046, 6.579], [1.43, 10.42, 6.934], [2.16, 1.235, 8.376], [3.003, 7.309, 9.676], [8.044, 7.482, 10.325], [7.868, 6.293, 7.7], [6.713, 6.349, 11.927], [4.981, 1.167, 11.476], [6.438, 1.119, 5.763], [6.822, 11.144, 2.585], [1.184, 4.708, 0.372], [9.074, 6.607, 0.644], [10.168, 10.118, 5.795], [2.93, 4.082, 4.964], [5.726, 11.597, 8.785], [12.222, 10.891, 2.223], [6.433, 8.716, 2.828], [3.578, 2.247, 9.968], [12.022, 1.328, 5.179], [11.302, 6.666, 7.534], [9.399, 7.691, 2.939], [4.917, 5.972, 6.451], [4.567, 6.699, 3.38], [11.256, 0.73, 2.911], [5.976, 3.063, 2.183], [10.564, 5.775, 9.555], [2.405, 4.93, 8.077], [2.339, 11.071, 8.985], [8.011, 4.02, 2.024], [11.977, 11.459, 12.118], [9.318, 4.23, 0.093], [2.317, 1.766, 1.235], [11.666, 11.694, 6.646], [12.225, 1.406, 0.876], [5.241, 3.564, 12.183], [8.026, 4.332, 10.191], [10.024, 11.247, 10.665], [4.441, 2.845, 7.054], [5.258, 4.763, 9.318], [10.313, 5.177, 5.923], [5.273, 3.861, 4.344], [9.98, 8.978, 10.03], [2.661, 8.262, 11.867], [3.106, 4.24, 11.205], [7.589, 5.931, 4.537], [8.062, 11.472, 7.633], [3.356, 9.63, 4.051], [10.439, 5.697, 3.59], [7.57, 8.886, 5.673], [10.447, 9.764, 3.349], [7.975, 11.933, 4.705], [0.743, 3.155, 8.177], [5.189, 7.428, 1.121]]}}, "structure_relaxed_by_dft": {"cubic_cell_side_angstrom": 12.236, "positions_angstrom": {"C": [[5.67, 5.707, 4.659], [7.18, 10.5, 9.019], [4.391, 10.753, 5.21], [7.828, 7.827, 4.018], [4.09, 10.736, 8.329], [3.471, 5.41, 9.663], [4.817, 8.526, 3.748], [6.286, 0.506, 10.27], [3.23, 1.301, 6.774], [6.163, 5.479, 7.792], [7.952, 3.076, 8.656], [6.587, 0.494, 7.5], [8.033, 8.08, 7.286], [6.023, 2.944, 5.909], [8.41, 5.262, 6.22], [4.998, 2.902, 8.867], [8.647, 5.941, 9.396], [6.323, 4.713, 10.958], [4.236, 7.855, 6.586], [3.608, 4.537, 6.687], [8.693, 4.977, 3.334], [8.342, 10.595, 5.945]], "Si": [[10.131, 0.072, 8.451], [2.407, 7.998, 5.876], [4.447, 8.723, 8.292], [5.244, 9.041, 5.495], [5.212, 12.112, 4.144], [11.54, 3.427, 12.072], [1.371, 7.003, 7.785], [0.685, 7.08, 0.377], [11.313, 3.55, 9.776], [2.374, 11.113, 2.378], [3.127, 0.876, 3.374], [1.912, 10.59, 11.25], [0.502, 5.872, 2.457], [2.139, 1.843, 5.243], [6.854, 8.727, 8.645], [3.485, 11.569, 6.638], [10.882, 7.264, 11.398], [9.24, 11.7, 2.808], [9.753, 2.42, 8.426], [9.905, 8.537, 7.631], [7.199, 4.009, 7.016], [2.281, 6.181, 4.062], [6.566, 1.825, 8.875], [7.68, 11.508, 10.489], [3.344, 11.976, 0.284], [11.179, 3.074, 6.592], [1.401, 10.418, 6.914], [2.146, 1.252, 8.405], [2.985, 7.311, 9.679], [7.953, 7.518, 10.276], [7.872, 6.292, 7.706], [6.791, 6.352, 11.945], [5.004, 1.193, 11.486], [6.438, 1.134, 5.745], [6.85, 11.13, 2.606], [1.168, 4.756, 0.373], [9.118, 6.535, 0.696], [10.186, 10.113, 5.818], [2.937, 4.085, 4.967], [5.688, 11.598, 8.774], [12.204, 10.882, 2.24], [6.46, 8.729, 2.84], [3.561, 2.238, 9.983], [11.994, 1.357, 5.167], [11.305, 6.667, 7.545], [9.433, 7.671, 2.963], [4.919, 5.982, 6.453], [4.558, 6.703, 3.397], [11.271, 0.747, 2.902], [5.965, 2.994, 2.22], [10.55, 5.796, 9.56], [2.406, 4.911, 8.078], [2.284, 11.096, 8.963], [8.015, 3.957, 2.069], [12.004, 11.469, 12.146], [9.321, 4.191, 0.123], [2.292, 1.567, 1.302], [11.67, 11.712, 6.62], [12.202, 1.435, 0.861], [5.261, 3.571, 12.21], [8.029, 4.336, 10.189], [10.103, 11.22, 10.615], [4.446, 2.852, 7.063], [5.26, 4.773, 9.327], [10.319, 5.179, 5.945], [5.285, 3.869, 4.336], [9.908, 8.938, 10.045], [2.647, 8.276, 11.86], [3.113, 4.245, 11.227], [7.584, 5.921, 4.541], [8.039, 11.472, 7.609], [3.351, 9.652, 4.014], [10.447, 5.679, 3.617], [7.565, 8.873, 5.656], [10.457, 9.735, 3.393], [8.019, 11.951, 4.704], [0.75, 3.162, 8.2], [5.27, 7.389, 1.155]]}}, "run_times": ["melt and quenches on learned NEPs in LAMMPS, and an anneal on PET-MAD-S 1.6, 6 runs (100 atoms): 4,617 to 9,111 s each on 4 vCPUs (AMD EPYC).", "r²SCAN+rVV10 relaxation in VASP, 6 runs (100 atoms): 355 to 2,407 s each on 16 vCPUs (AMD EPYC, Intel Xeon).", "r²SCAN response to a field in VASP, 2 runs (100 atoms): 1,469 to 3,451 s each on 16 vCPUs (AMD EPYC).", "r²SCAN+rVV10 force constants in VASP, 2 runs (100 atoms): 577 to 925 s each on 16 vCPUs (AMD EPYC, Intel Xeon).", "r²SCAN+rVV10 elastic constants in VASP, 6 runs (100 atoms): 899 to 2,067 s each on 16 vCPUs (AMD EPYC, Intel Xeon).", "HSE06 levels in VASP, 4 runs (100 atoms): 111 to 392 s each on 16 vCPUs (AMD EPYC, Intel Xeon).", "r²SCAN optical spectrum in VASP, 4 runs (100 atoms): 552 to 869 s each on 16 vCPUs (AMD EPYC, Intel Xeon).", "r²SCAN response to a field in VASP, with no result, 2 runs: 86 to 92 s each on 16 vCPUs (AMD EPYC)."]}